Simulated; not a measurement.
{"formula": "Li3PmBi2", "space_group": "P-3m1", "property": "relaxed structure and formation energy", "method": {"name": "r²SCAN", "program": "our DFT code", "known_error": "On compounds of trivalent lanthanides with 4f in the core in our tests, it missed measured volumes by 1.5% and five formation enthalpies by 0.1 eV per atom on average. Its competing phases and elements may have used any of our builds. Put on one zero, their energies agreed within 0.13 meV per atom in nine of ten, but about one magnetic run in fifty ended in another state."}, "notes": ["A learned potential took the relaxation's first steps, and DFT finished it. No distortion of lower symmetry was looked for, except any that an order of spins or orbitals brings, so the crystal may be unstable against one.", "The values with spin–orbit coupling rest on a further run, with no atom moved. All the others leave it out. In our tests on four compounds of Pb, formation energies lay 0.12 eV per atom below measured enthalpies on average without the coupling, and 0.03 below with it. The coupling's change in the states at the Fermi level is from a coarse mesh of k-points, which in our tests left it up to 0.06 per eV per atom off.", "The hull is built from a list of measured and predicted phases of these elements, in the same method. Most of those were relaxed by a learned potential and then loosely by DFT, which in a few left the potential's cell as it was.", "The density takes Pm's mass number as 145.", "A label such as Li1 counts that element's sites, in the structure's order.", "Our list of phases has no other structure of this formula, so none was compared.", "Pm is calculated as trivalent, with its 4f electrons held in the core, so their moment and levels are left out. Its PAW file is pslibrary's, regenerated with an added f projector that was set by agreement with VASP.", "Holding 4f in the core leaves false steps in formation energy from one lanthanide to the next. The energy above the hull mostly cancels these steps. A frozen 4f shell overstates the lanthanides' contraction.", "Promethium has no stable isotope, so this crystal is radioactive.", "Its values with spin–orbit coupling are our DFT code's without it, plus the changes that VASP finds in r²SCAN, since our DFT code can't add it with our PAW files that hold 4f electrons in the core."], "caution": "Some of these results are doubtful; see the notes after them.", "structure": {"cell": {"a": 4.675, "c": 7.441}, "sites": [["Li", "1a", 0, 0, 0], ["Li", "2d", "1/3", "2/3", 0.1465], ["Pm", "1b", 0, 0, 0.5], ["Bi", "2d", "1/3", "2/3", 0.7522]], "relaxed_in": "r²SCAN", "before_relaxation": {"source": "a guess, made by putting other elements into another crystal's structure, and relaxing or resizing it with learned potentials", "space_group": "P-3m1", "cell": {"a": 4.662, "c": 7.403}, "sites": [["Li", "1a", 0, 0, 0], ["Li", "2d", "1/3", "2/3", 0.1505], ["Pm", "1b", 0, 0, 0.5], ["Bi", "2d", "1/3", "2/3", 0.7529]]}}, "values": {"formation_energy_eV_per_atom": -0.838, "energy_above_hull_meV_per_atom": 0, "band_gap_eV": 0.0, "states_at_fermi_level_per_eV_per_atom": 0.03, "unenhanced_sommerfeld_coefficient_mJ_per_K2_per_mol_of_atoms": 0.06, "density_g_per_cm3": 6.88, "volume_Å3_per_atom": 23.47, "magnetic_order_without_4f_moments": "none", "formation_energy_with_spin_orbit_eV_per_atom": -0.816, "band_gap_with_spin_orbit_eV": 0.0, "states_at_fermi_level_with_spin_orbit_per_eV_per_atom": 0.08, "dimensions_of_bonding": 3, "is_polar": false, "nearest_neighbours_Å": {"Li–Bi": 2.8, "Li–Li": 2.91, "Pm–Bi": 3.29}, "neighbours": {"Li1": "6 Li at 2.91 Å, 6 Bi at 3.27 Å and 2 Pm at 3.72 Å", "Li2": "4 Bi (3 at 2.80 and 1 at 2.93 Å), 3 Li at 2.91 Å and 3 Pm at 3.77 Å [3 more Li at 3.47 Å]", "Pm": "6 Bi at 3.29 Å and 8 Li (2 at 3.72 and 6 at 3.77 Å)", "Bi": "7 Li (3 at 2.80, 1 at 2.93 and 3 at 3.27 Å) and 3 Pm at 3.29 Å"}, "lowest_mixture_of_other_formulas": [{"formula": "Li3Bi", "space_group": "P6_3/mmc", "share_of_atoms": 0.667, "formation_energy_eV_per_atom": -0.631, "structure_is_from": "the Materials Project"}, {"formula": "PmBi", "space_group": "Fm-3m", "share_of_atoms": 0.333, "formation_energy_eV_per_atom": -1.198, "structure_is_by_analogy": true}], "energy_above_that_mixture_meV_per_atom": -18}, "notes_on_the_results": {"notes": ["The states at the Fermi level are averaged over about 0.1 eV. Its bands overlap so little that this average may be what gives it most of them, so they and the Sommerfeld coefficient are only rough.", "The formation energy is relative to bcc Li, double hcp Pm and rhombohedral Bi.", "The relaxed crystal is itself among the listed phases, one built by analogy with a form of Li₃CeBi₂.", "No moments survive from a start with parallel spins.", "It has no gap, as the valence and conduction bands overlap, by at least 0.10 eV.", "In VASP's r²SCAN it has no gap with spin–orbit coupling, as the valence and conduction bands overlap by at least 0.57 eV. Without it there is none, as they overlap by at least 0.10 eV. The two overlaps come from different k-points, so a change in them needn't all be the coupling's.", "Its bands, in r²SCAN, touch or overlap only slightly, and that functional can close a real gap."]}, "run_times": {"relaxation_and_ground_state": ["The learned potential PET-OMat, first guess at the structure, which DFT may not use (6 atoms): 10 s on 4 vCPUs (AMD EPYC).", "Our DFT code, r²SCAN single point, 4 runs (6 atoms): from 9 s (75 k-points, spin-polarised) to 20 s (756 k-points) on 4 vCPUs (Intel Xeon), summing to 56 s.", "Our DFT code, r²SCAN relaxation (6 atoms, 320 k-points, 5 steps): 25 s on 4 vCPUs (Intel Xeon).", "Our DFT code, r²SCAN single point with band energies, 2 runs (6 atoms, 450 k-points): 9 s (bands at 11 k-points) and 22 s (bands at 190 k-points) on 4 vCPUs (Intel Xeon).", "Our DFT code, r²SCAN single point with band energies (6 atoms, 450 k-points, bands at 666 k-points): 11 s on 16 vCPUs (Intel Xeon)."]}}